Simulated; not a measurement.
{"formula": "InPS4", "space_group": "I-4", "property": "relaxed structure and ground state", "method": {"name": "vdW-DF3-opt2", "program": "VASP 6.6.1", "in_general": "The crystal is relaxed with density functional theory in VASP, a plane-wave PAW code, using vdW-DF3-opt2, a nonlocal van der Waals functional, with spin. DFT starts from a learned potential's guess (PET-MAD or PET-OMat) where that lies near the starting structure, and from the starting structure too where the guess goes far. A few collinear magnetic orders are tried wherever a moment survives, and the relaxation keeps the starting symmetry unless such an order lowers it. All this is at 0 K, for perfectly ordered crystals, without zero-point energy, spin–orbit coupling or a Hubbard U. VASP gives the energies, forces and stresses, and our own optimiser moves the atoms and the cell, with the stress corrected for the finite cutoff."}, "structure": {"cell": {"a": 5.622, "c": 9.089}, "sites": [["In", "2a", 0, 0, 0], ["P", "2c", 0, 0.5, 0.25], ["S", "8g", 0.1927, 0.2546, 0.3697]], "relaxed_in": "vdW-DF3-opt2", "starting_structure": "a measured one from the Crystallography Open Database", "before_relaxation": {"space_group": "I-4", "cell": {"a": 5.623, "c": 9.058}, "sites": [["In", "2a", 0, 0, 0], ["P", "2c", 0, 0.5, 0.25], ["S", "8g", 0.1943, 0.2611, 0.3698]]}}, "values": {"volume_Å3_per_atom": 23.94, "density_g_per_cm3": 3.17, "formation_energy_eV_per_atom": -0.388, "band_gap_eV": 2.15, "least_direct_gap_eV": 2.32, "magnetic_order": "none"}, "measured": ["Measured at an unlisted temperature: a = 5.623 Å and c = 9.058 Å (Diehl and Carpentier, Acta Crystallographica B 34, 1097, 1978; COD 2106498). The relaxed volume is 0.3% larger. In the measured cell, the relaxed fractional coordinates put every atom within 0.04 Å of its measured place."], "notes_on_the_results": {"notes": ["Relaxed InPS₄: space group I-4, 6 atoms in the primitive cell, 23.94 Å³ per atom, 3.17 g/cm³", "Neighbours: In has 4 S at 2.51 Å [InS₄ tetrahedron, angles 103 to 124°]. P has 4 S at 2.06 Å. S has 1 P at 2.06 Å and 1 In at 2.51 Å (P–S–In 104°).", "Formation energy: −0.388 eV per atom, from tetragonal In (space group I4/mmm), black P (space group Cmce; measured enthalpies start from red P or else from white P, which lies higher) and orthorhombic S₈ (space group Fddd).", "Magnetism: no moments survive from a start with parallel spins.", "Band gap (vdW-DF3-opt2): 2.15 eV, indirect, from the zone-boundary point k = (0.5, 0.5, 0) to Γ. The least direct gap is 2.32 eV, at the zone-boundary point k = (0.5, 0.5, 0). Here k is in the reciprocal axes of the conventional cell."]}, "run_times": {"this_calculation": ["VASP, vdW-DF3-opt2 single point, 2 runs (6 atoms): 29 s (32 k-points, spin-polarised, light settings) and 35 s (128 k-points) on 16 vCPUs.", "The learned potential PET-OMat, finite-difference Hessian to precondition DFT's relaxation (6 atoms): 8 s on 4 vCPUs (Intel Xeon).", "VASP, vdW-DF3-opt2 relaxation (6 atoms, 32 k-points, 4 steps): 2.8 min on 16 vCPUs (AMD EPYC).", "VASP, vdW-DF3-opt2 single point with band energies (6 atoms, 4×4×4 k-mesh, bands at 88 k-points): 50 s on 16 vCPUs (Intel Xeon).", "Together these used 75 vCPU-minutes."]}}